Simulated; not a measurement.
{"material": "amorphous SiO₂/largely crystalline HfO₂ with an oxide layer of 50% Sm and 50% Ti", "family": "dipole layers between amorphous silica and largely crystalline hafnia", "design": {"dopant": "Ti", "codopant": "Sm", "share": 50}, "added_cations_1e14_per_cm2": {"Sm": 3.63, "Ti": 3.63}, "method": "Learned potentials made this structure. NEP89 quenched the two films, and PET-MAD relaxed them, and then, with every mass set to 25 u, melted the middle of the stack at 5000 K, held it at 3200 K for 4.5 ps, cooled it to 1400 K in 9 ps and then to 100 K, and relaxed it. r²SCAN in our DFT code at 500 eV (PAW, Γ point, dipole correction) then relaxed it for up to 12 steps, towards 0.12 eV/Å. Atoms tagged 0 stayed where the potentials put them, and those tagged 2 moved as one body. The undoped stacks' and crystalline oxides' values were calculated beforehand in our DFT code, with the same PAW files. A threshold shift is the vacuum step of a blank, which is the same stack with a layer of HfO₂, less this stack's. The learned potential is poor for open 4f shells, so it melted Y in place of Sm, and only the DFT relaxation tells the two apart. There Sm is trivalent, with its 4f electrons held in the core, so their levels are left out of the gap.", "check_against_measurements": "This method missed its check: for six elements, differences between mean shifts were 0.32 V off, where 0.25 was allowed and predicting no change gives 0.44. That supports a large change's direction, and not its size. The other quantities are unchecked. No measured shift was compared for Sm. Measured with Ti alone, in other stacks: about +0.25 V for 1 nm of its oxide (Maeng et al., Applied Physics Letters 96, 082905, 2010).", "limits": "There is no silicon channel, gate metal or fixed charge, and the layer was put at the interface by hand. The potentials have no explicit long-range electrostatics. PET-MAD's energies favour large dipoles more than r²SCAN's do, so it probably exaggerates differences between layers. The slab's free faces can set its gap. The melt's height is fixed by an assumed volume for each oxide, which the added thickness mostly repeats.", "note": "This is one small glass. Its step scatters from glass to glass by 0.6 to 1.2 V, depending on the layer, so only the mean of many is a prediction. A state's shares are as our DFT code divides it among the atoms, and another division would give other shares.", "caution": "Some of these results are doubtful; see the notes after them.", "zero_of_the_shifts": "The blank only adds HfO₂ to HfO₂, which should shift nothing, yet its vacuum step lies 0.26 ± 0.05 V from that of the stack with no layer, for an unknown cause. So the zero of these shifts is unsure by about that much, and those from the blank were mostly more negative than the measured ones. This layer's mean shift is negative from the blank and positive from the stack with no layer, so the calculation doesn't show which way it moves a threshold.", "threshold_shift_of_all_cells_V": {"mean": -0.202, "standard_error": 0.065, "cells": 126, "mean_from_the_stack_with_no_layer": 0.062}, "r2SCAN": {"vacuum_step_hafnia_less_silica_eV": -0.45, "slab_gap_eV": 3.788, "highest_filled_state_shares": {"O": 0.96, "Si": 0.0, "Hf": 0.04, "Ti": 0.0, "Sm": 0.0}, "lowest_empty_state_shares": {"O": 0.21, "Si": 0.01, "Hf": 0.02, "Ti": 0.76, "Sm": 0.01}, "threshold_shift_V": -1.252, "largest_force_left_eV_per_angstrom": 0.096, "dopants": {"Sm": {"effective_coordination_number": 5.63, "oxygen_bond_angstrom": 2.35, "share_of_its_oxygens_on_Si": 0.42, "share_of_its_oxygens_on_Hf": 0.5}, "Ti": {"effective_coordination_number": 4.08, "oxygen_bond_angstrom": 1.85, "share_of_its_oxygens_on_Si": 0.31, "share_of_its_oxygens_on_Hf": 0.44}}, "Si_O_Si_bridges": 42, "oxygens_on_one_Si": 12, "O_O_bonds": 0}, "structure_from_the_learned_potentials": {"cell_angstrom": [10.5, 10.5, 29.0], "elements": "O O O O O Si Si Si Si O Si Si O O O O O O O O Si Si O O Si Si O O O O Si O O Si Si O O Si O O Si Si Si Si O Si O O O O O O Si Si O O O Si O O O O O Si O O O O O Si O O Hf O Hf Hf Hf Hf O O O O O O O O O O O Hf O O O O O O O O O O O O O O Hf Hf Hf O O O O O Hf Hf Hf O O O O O Hf Hf Hf Hf Hf Hf O Hf O Hf Hf O O O O O Hf Hf O O Hf O O O Ti Sm O O O Ti O O Ti O Sm O Sm Ti O O O O O O O Sm", "tags": "0110100111100100111001010110001111000011111110111000011100000000001110012211112111212112212221211212122112122121212112121221222211221111212221121111111111111111111111", "positions_angstrom": [[1.5, 6.109, 8.545], [2.164, 0.499, 12.303], [10.037, 9.61, 11.978], [9.453, 1.032, 5.218], [8.906, 8.56, 14.289], [4.208, 8.184, 6.223], [9.647, 2.476, 6.013], [9.397, 9.077, 10.547], [10.14, 9.325, 13.635], [4.601, 0.271, 11.124], [8.064, 4.88, 9.39], [3.072, 6.487, 8.412], [7.533, 4.379, 7.915], [7.109, 5.97, 10.12], [8.498, 3.562, 5.6], [2.8, 2.696, 7.537], [2.28, 1.058, 9.883], [3.189, 1.184, 14.612], [5.471, 7.792, 11.215], [9.347, 2.106, 7.576], [7.524, 4.675, 6.328], [2.571, 1.836, 13.288], [7.769, 8.031, 7.657], [6.159, 3.362, 11.922], [6.704, 9.218, 7.687], [0.043, 6.722, 8.86], [8.035, 8.31, 10.922], [3.265, 4.152, 5.453], [8.193, 6.123, 5.944], [9.105, 8.671, 5.417], [5.166, 3.065, 13.176], [0.836, 10.396, 16.325], [9.286, 0.059, 9.717], [10.066, 0.707, 15.821], [9.963, 10.041, 5.73], [0.976, 9.902, 5.21], [5.645, 8.907, 6.502], [2.952, 1.328, 8.402], [9.911, 2.241, 16.329], [3.752, 2.615, 12.494], [6.937, 7.126, 11.269], [3.83, 7.588, 11.177], [3.001, 0.017, 11.002], [7.311, 2.504, 11.185], [9.556, 5.528, 9.311], [2.338, 2.895, 5.981], [8.353, 1.856, 12.195], [3.589, 6.576, 9.931], [6.696, 1.387, 10.137], [3.351, 7.867, 7.576], [0.69, 3.065, 5.849], [9.98, 10.101, 7.352], [4.397, 5.188, 6.091], [5.53, 0.326, 9.795], [6.009, 9.39, 9.163], [3.748, 9.056, 15.387], [5.934, 4.643, 5.888], [2.359, 10.478, 5.825], [3.961, 5.355, 7.66], [3.424, 9.337, 5.403], [2.252, 0.192, 7.458], [2.692, 1.472, 5.231], [4.458, 0.77, 8.666], [8.807, 7.499, 6.55], [10.143, 7.243, 7.413], [4.354, 6.725, 5.476], [10.421, 8.01, 9.868], [1.19, 2.649, 13.229], [8.189, 3.537, 10.265], [9.003, 0.622, 8.133], [7.481, 0.161, 7.704], [3.49, 7.101, 12.646], [4.015, 5.031, 23.361], [5.165, 3.28, 23.786], [8.285, 8.553, 19.636], [8.107, 5.069, 19.665], [1.881, 8.786, 15.858], [4.017, 4.461, 15.915], [10.415, 3.29, 23.79], [8.599, 0.04, 16.142], [7.183, 8.645, 17.909], [7.592, 4.226, 14.856], [2.723, 3.288, 23.736], [4.561, 1.279, 18.729], [5.486, 5.032, 21.972], [4.501, 8.923, 18.489], [1.824, 8.288, 17.934], [5.484, 8.533, 21.969], [10.412, 10.289, 23.785], [8.339, 1.479, 19.703], [7.97, 10.288, 23.735], [8.012, 8.537, 21.778], [5.486, 1.535, 21.967], [9.373, 6.721, 19.339], [2.72, 10.285, 23.732], [10.075, 5.031, 16.892], [6.859, 4.908, 18.192], [2.764, 1.54, 21.777], [5.359, 3.052, 16.558], [2.762, 8.539, 21.773], [10.096, 0.454, 14.114], [5.162, 10.284, 23.782], [5.16, 6.782, 23.784], [1.506, 3.284, 20.144], [0.508, 6.74, 18.077], [1.35, 10.29, 22.259], [5.836, 10.347, 18.183], [8.013, 5.036, 21.78], [10.411, 6.786, 23.786], [6.838, 10.264, 20.074], [7.968, 6.79, 23.735], [4.537, 6.369, 16.0], [6.604, 3.284, 22.26], [2.77, 1.664, 19.641], [1.354, 3.29, 22.261], [4.094, 3.329, 20.037], [6.947, 6.813, 20.107], [8.015, 1.539, 21.779], [2.064, 10.29, 20.104], [7.972, 3.287, 23.737], [5.538, 3.215, 18.591], [4.013, 8.533, 23.358], [9.263, 8.537, 23.363], [2.979, 5.013, 19.697], [6.6, 6.784, 22.261], [9.266, 5.036, 23.364], [2.719, 6.789, 23.728], [4.018, 1.534, 23.361], [1.517, 6.842, 20.075], [0.462, 3.312, 17.921], [6.601, 10.285, 22.26], [0.235, 8.539, 21.973], [9.341, 10.266, 19.527], [6.945, 3.268, 20.19], [4.071, 6.718, 19.719], [2.042, 4.159, 15.601], [9.267, 1.539, 23.364], [2.889, 8.434, 19.638], [0.236, 1.542, 21.973], [2.764, 5.034, 21.775], [1.349, 6.788, 22.257], [9.828, 5.631, 14.093], [4.23, 4.766, 18.015], [0.234, 5.038, 21.971], [4.795, 0.102, 14.733], [7.22, 2.18, 15.772], [7.138, 1.674, 18.108], [5.898, 0.187, 16.215], [7.245, 7.073, 15.594], [0.582, 5.26, 15.38], [9.661, 8.019, 17.037], [5.565, 9.5, 13.647], [8.023, 5.817, 14.351], [1.837, 1.964, 17.935], [5.518, 6.774, 18.023], [1.575, 5.014, 18.254], [10.386, 1.466, 12.087], [8.304, 8.582, 16.119], [4.832, 4.375, 14.07], [5.793, 1.834, 14.066], [1.05, 8.73, 14.031], [7.079, 6.515, 12.787], [1.307, 6.793, 15.987], [2.929, 8.926, 10.742], [9.373, 3.239, 19.205], [5.025, 7.441, 14.107]]}, "structure_after_r2SCAN": {"cell_angstrom": [10.5, 10.5, 29.0], "elements": "O O O O O Si Si Si Si O Si Si O O O O O O O O Si Si O O Si Si O O O O Si O O Si Si O O Si O O Si Si Si Si O Si O O O O O O Si Si O O O Si O O O O O Si O O O O O Si O O Hf O Hf Hf Hf Hf O O O O O O O O O O O Hf O O O O O O O O O O O O O O Hf Hf Hf O O O O O Hf Hf Hf O O O O O Hf Hf Hf Hf Hf Hf O Hf O Hf Hf O O O O O Hf Hf O O Hf O O O Ti Sm O O O Ti O O Ti O Sm O Sm Ti O O O O O O O Sm", "tags": "0110100111100100111001010110001111000011111110111000011100000000001110012211112111212112212221211212122112122121212112121221222211221111212221121111111111111111111111", "positions_angstrom": [[1.5, 6.109, 8.545], [2.157, 0.518, 12.284], [10.059, 9.647, 11.903], [9.453, 1.032, 5.218], [8.924, 8.614, 14.162], [4.208, 8.184, 6.223], [9.647, 2.476, 6.013], [9.409, 9.094, 10.508], [10.18, 9.38, 13.553], [4.596, 0.313, 11.124], [8.073, 4.874, 9.383], [3.072, 6.487, 8.412], [7.533, 4.379, 7.915], [7.113, 5.993, 10.057], [8.498, 3.562, 5.6], [2.8, 2.696, 7.537], [2.266, 1.087, 9.872], [3.194, 1.223, 14.558], [5.462, 7.783, 11.214], [9.347, 2.106, 7.576], [7.524, 4.675, 6.328], [2.537, 1.87, 13.259], [7.769, 8.031, 7.657], [6.061, 3.417, 11.771], [6.704, 9.218, 7.687], [0.044, 6.717, 8.858], [8.016, 8.366, 10.818], [3.265, 4.152, 5.453], [8.193, 6.123, 5.944], [9.105, 8.671, 5.417], [5.098, 3.137, 13.06], [0.936, 10.46, 16.219], [9.302, 0.089, 9.7], [10.167, 0.758, 15.714], [9.963, 10.041, 5.73], [0.976, 9.902, 5.21], [5.645, 8.907, 6.502], [2.952, 1.328, 8.402], [10.014, 2.297, 16.199], [3.668, 2.682, 12.423], [6.955, 7.163, 11.191], [3.807, 7.617, 11.142], [2.999, 0.05, 10.992], [7.253, 2.522, 11.17], [9.572, 5.506, 9.303], [2.338, 2.895, 5.981], [8.24, 1.896, 12.246], [3.599, 6.582, 9.917], [6.706, 1.384, 10.104], [3.351, 7.867, 7.576], [0.69, 3.065, 5.849], [9.98, 10.101, 7.352], [4.397, 5.188, 6.091], [5.526, 0.328, 9.798], [5.995, 9.389, 9.155], [3.829, 9.111, 15.27], [5.934, 4.643, 5.888], [2.359, 10.478, 5.825], [3.961, 5.355, 7.66], [3.424, 9.337, 5.403], [2.252, 0.192, 7.458], [2.692, 1.472, 5.231], [4.458, 0.77, 8.666], [8.807, 7.499, 6.55], [10.143, 7.243, 7.413], [4.354, 6.725, 5.476], [10.426, 8.012, 9.848], [1.155, 2.679, 13.198], [8.198, 3.525, 10.26], [9.003, 0.622, 8.133], [7.481, 0.161, 7.704], [3.413, 7.143, 12.593], [4.172, 5.113, 23.234], [5.322, 3.362, 23.659], [8.413, 8.641, 19.533], [8.251, 5.142, 19.535], [1.965, 8.845, 15.743], [4.065, 4.498, 15.836], [10.572, 3.372, 23.663], [8.712, 0.082, 16.058], [7.328, 8.745, 17.792], [7.693, 4.349, 14.643], [2.88, 3.369, 23.61], [4.686, 1.366, 18.603], [5.643, 5.113, 21.845], [4.613, 9.04, 18.395], [1.935, 8.363, 17.801], [5.642, 8.615, 21.843], [10.569, 10.37, 23.658], [8.47, 1.566, 19.57], [8.127, 10.369, 23.609], [8.169, 8.619, 21.651], [5.643, 1.616, 21.84], [9.486, 6.809, 19.176], [2.877, 10.366, 23.606], [10.17, 5.121, 16.73], [7.008, 4.951, 18.069], [2.921, 1.621, 21.651], [5.467, 3.138, 16.428], [2.92, 8.62, 21.646], [10.142, 0.501, 14.017], [5.319, 10.365, 23.656], [5.317, 6.863, 23.658], [1.652, 3.364, 20.024], [0.634, 6.806, 17.947], [1.508, 10.371, 22.133], [5.962, 10.44, 18.068], [8.17, 5.117, 21.654], [10.568, 6.868, 23.659], [6.972, 10.345, 19.952], [8.125, 6.872, 23.609], [4.548, 6.399, 15.884], [6.761, 3.365, 22.134], [2.901, 1.744, 19.511], [1.511, 3.372, 22.135], [4.235, 3.406, 19.931], [7.094, 6.887, 19.988], [8.172, 1.621, 21.652], [2.185, 10.375, 19.983], [8.129, 3.369, 23.61], [5.668, 3.283, 18.473], [4.17, 8.614, 23.232], [9.42, 8.618, 23.237], [3.094, 5.079, 19.572], [6.757, 6.865, 22.134], [9.423, 5.118, 23.238], [2.876, 6.87, 23.602], [4.175, 1.615, 23.234], [1.627, 6.923, 19.943], [0.592, 3.383, 17.738], [6.758, 10.366, 22.133], [0.392, 8.62, 21.847], [9.462, 10.347, 19.378], [7.088, 3.338, 20.062], [4.169, 6.795, 19.599], [2.086, 4.157, 15.527], [9.424, 1.62, 23.238], [2.999, 8.517, 19.509], [0.393, 1.624, 21.847], [2.921, 5.115, 21.649], [1.506, 6.869, 22.13], [9.964, 5.763, 13.944], [4.328, 4.81, 17.904], [0.391, 5.119, 21.845], [4.847, 0.162, 14.633], [7.346, 2.239, 15.567], [7.256, 1.74, 17.981], [5.984, 0.24, 16.088], [7.322, 7.127, 15.529], [0.694, 5.34, 15.239], [9.803, 8.064, 16.838], [5.643, 9.601, 13.528], [8.166, 5.946, 14.248], [1.989, 2.062, 17.794], [5.652, 6.864, 17.865], [1.675, 5.085, 18.127], [10.343, 1.578, 11.909], [8.391, 8.648, 16.03], [4.819, 4.456, 13.95], [5.748, 1.912, 13.922], [1.085, 8.776, 13.942], [7.186, 6.576, 12.689], [1.47, 6.838, 15.863], [2.948, 8.968, 10.672], [9.51, 3.311, 19.05], [5.115, 7.456, 13.979]]}, "notes_on_the_results": {"known_limit": "Where our DFT code holds a lanthanide's 4f shell in the core, it uses pslibrary's PAW files with an added f projector. That projector was set by agreement with VASP, so a repeat in VASP isn't wholly independent. "}, "run_times": ["melt and quench of 2 cells with the learned potential PET-MAD, 64 runs (166 atoms): 2,433 to 7,972 s each on 4 vCPUs (AMD EPYC, Intel Xeon).", "r²SCAN relaxation in our DFT code, 128 runs (166 atoms): 126 to 1,040 s each on 16 vCPUs (AMD EPYC, Intel Xeon).", "HSE06 single point in our DFT code, 4 runs (166 atoms): 474 to 921 s each on 16 vCPUs (AMD EPYC)."]}